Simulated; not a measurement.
{"what": "Modifying a surface, as before an etch: OH replaced by F, on hydroxylated anatase TiO₂(001), with 4.7 terminal OH per nm²", "coverage": "4 exchanges in the cell, which is 3.1 per nm², or 4/9 for each (1×1) cell of the unreconstructed face", "series": "The coverage changes, through 1, 2, 4 and 6 in the cell.", "method": "Plane-wave PAW DFT in our DFT code, with a smooth cutoff centred on 570 eV, a Γ-centred 2×2 mesh, a dipole correction, and Gaussian smearing of 0.02 eV, extrapolated to zero. Slabs and gases were relaxed in r²SCAN+rVV10. RPBE, rev-vdW-DF2 and HSE06 are single points on the r²SCAN+rVV10 structures and lattice, and of those only rev-vdW-DF2 has dispersion. The cell keeps the untreated lattice, so a modified layer can be strained. Energies have no zero-point, thermal or spin–orbit terms, and none is a barrier. Each slab's energy had a search for lower electronic states, spin-polarised ones included (a lighter one in HSE06). Each gas is the lowest of a few shapes, in each functional's own lowest spin, which needn't be the measured ground state.", "starting_surface": "Ti₃₆H₁₂O₇₈, over 128.3 Å². The slab was cut from the bulk crystal, with 4 trilayers, of which the lowest 2 are held. Split water has opened every third row of its Ti–O–Ti bridges, at places that were sought with the learned potential PET-MAD and ranked in r²SCAN+rVV10. Its back has the same ending, which is held too. The spacing of the opened rows is this cell's, and the slab leaves out the real clean face's reconstruction. One OH in six gives no hydrogen bond.", "search": "Basin hopping with short anneals, on the learned potentials PET-MAD-XS and PET-MAD-S (1.6), which have no spin, tried 4,795 structures, with the added atoms on the surface, in its bonds and beneath it. The lowest structures with other added elements were also tried here, first on a learned potential. The surface's own atoms could move, but none was added or lost beyond the exchange, which fixes only the net composition. A structure didn't count if a molecule had come off (but for a hydride that hydrogen bonds hold), if two like added atoms had bonded, if one lay among the held atoms, or if it stood over 6 Å above the starting top. DFT calculated 16 of them and relaxed 16, with PET-MAD-S choosing the optimiser's steps. The lowest in this cell needn't be the real surface's form, nor one that it can reach.", "known_errors": "This surface's values haven't been checked against measurements. On elemental metals, r²SCAN+rVV10 overbound 14 measured adatoms by a mean 12% of their bonds (0.41 eV), and RPBE erred by 5%. Against nine measured enthalpies of reactions among main-group gases, the bare electronic energies were off by a mean 2% (0.16 eV) in r²SCAN+rVV10, 8% in RPBE, 5% in rev-vdW-DF2 and 2% in HSE06. Against four of tungsten's fluorides, which also lack spin–orbit coupling, r²SCAN+rVV10 overbound by a mean 7% (0.9 eV). Removal energies haven't been checked against measurements, and aren't etch rates. They can jump by several eV between coverages, with how well the hole heals. Of about 1,600 whose remaining atoms another calculation also reached, a fifth were over 10% lower with the rest in its lowest known form. RPBE's removal energies can be far below the others'. In one test each on Si, TiN and HfO₂, relaxing the slabs in RPBE at its own volume raised them by 1, 5 and 19% (up to 0.65 eV), which closed under a fifth of that difference. A second search, twice as hard and from another seed, ended over 0.05 eV a cell above or below the first in 3 of 78 plain overlayers, and in 33 of 76 rebuilt layers. Those 33 differed by a median 3% of the mean reaction energy (0.04 eV), and four by over 10%. On the same structures and one k-point, VASP differed from our DFT code by a mean 0.7% in both 173 reaction energies (0.01 eV) and 100 removal energies (0.03 eV). Lower structures can still have been missed. A rebuilt layer's shift of levels depends on the structure that its search ended in, which all the methods share. In 76 such layers a second search moved it by a mean 22% (0.24 eV) in r²SCAN+rVV10, and by up to 2 eV, with a change of sign. It moved 78 plain overlayers' shifts by a mean 4%, and seven of those by 0.05 to 0.5 eV.", "lowest_structure_in_r²SCAN+rVV10": "Back bonds broken in the cell, besides those of the atoms that were exchanged: 1. Added atoms that lie beneath a neighbour: 0. A structure with no broken back bond, and no added atom beneath a neighbour, is within 0.01 eV for each added atom, which is too near to rank.", "reaction_energies_eV (negative is downhill)": [{"reaction": "OH(surface) + HF(g) → F(surface) + H₂O(g)", "mean_from_the_starting_surface": {"r²SCAN+rVV10": -0.39, "RPBE": -0.51, "rev-vdW-DF2": -0.37, "HSE06": -0.42}, "methods_on_its_sign": "they agree", "mean_from_2_to_4_in_the_cell": {"r²SCAN+rVV10": -0.36, "RPBE": -0.46, "rev-vdW-DF2": -0.33, "HSE06": -0.38}}, {"reaction": "OH(surface) + 1/2 F₂(g) → F(surface) + 1/2 O₂(g) + 1/2 H₂(g)", "mean_from_the_starting_surface": {"r²SCAN+rVV10": -0.72, "RPBE": -0.85, "rev-vdW-DF2": -0.66, "HSE06": -0.71}, "methods_on_its_sign": "they agree"}], "taking_off_an_atom": {"about": "The energy to take one atom of the surface into the gas, alone or with ligands from within 5 Å. PET-MAD-S ranked up to 12 unlike atoms that have enough within that reach, mostly with only their own and the nearest others, and DFT relaxed what the easiest of those left behind. That had no further search, so each value is an upper bound on its reaction's energy in this cell. A lone atom was taken from a modified site. Bonds and moves are net changes, since a like atom can drop into the hole. Only these products were tried.", "from_this_surface": [{"leaves_as": "TiF₄(g)", "its_unpaired_electrons_in_r²SCAN+rVV10": 0, "energy_eV": {"r²SCAN+rVV10": 6.26, "RPBE": 4.26, "rev-vdW-DF2": 5.53, "HSE06": 5.8}, "methods_on_the_sign": "they agree", "bonds_cut": {"Ti–O": 4, "Ti–F": 3}, "net_bonds_gained_by_the_rest": {"Ti–O": 1}, "its_ligands": "It had 1 of its 4 ligands, and took 3 from other atoms.", "atoms_tried": 2, "largest_move_of_the_rest_Å": 1.81}]}, "the_modified_layer": {"about": "All in r²SCAN+rVV10, as means over each group. For the surface's own atoms, two numbers are the values before and after the modification. Bonds are judged by distance. A back bond joins two of the starting surface's atoms, other than H and terminal groups, and counts as broken once it's 25% longer or another atom has gone into it. ICOHP (more negative for a stronger covalent bond, and not a bond energy) and the bond order ICOBI come from our DFT code's own, still provisional projection, and compare only between bonds of the same elements. Bader's charges are left out where their basins are in doubt. Löwdin's depend on the projection, and show only trends.", "added_atoms": [{"atoms": "4 F, bonded to 1 Ti", "height_over_those_Å": 1.47, "Bader_charge_e": -0.63, "Löwdin_charge_e": -0.4, "F–Ti": {"length_Å": 1.774, "range_Å": [1.75, 1.8], "ICOHP_eV": -5.98, "ICOBI": 0.86}}], "lowest_and_highest_added_atom_over_the_starting_top_Å": [-0.84, -0.75], "mean_distance_to_the_nearest_like_added_atom_Å": {"F": 3.22}, "the_surface's_atoms": [{"atoms": "4 Ti, bonded to 1 F of the added atoms", "rise_Å": 0.04, "Bader_charge_e": [2.31, 2.35], "change_of_Löwdin_charge_e": 0.06, "back_bonds_an_atom": {"before": 4.2, "kept": 3.5, "broken": 0.2, "lost_in_the_exchange": 0.5}, "kept_back_bonds": {"to": "O", "length_Å": [1.944, 1.945], "ICOHP_eV": [-4.25, -4.3], "ICOBI": [0.623, 0.654]}}], "broken_back_bonds_in_the_cell": 1}, "levels_eV": {"about": "The edges are the highest filled and lowest empty levels on the mesh, from the vacuum over the top face. The whole slab's are often states of its untreated back. They are a thin slab's, which may be surface states, and aren't the bulk's ionisation energy or electron affinity.", "edges": {"r²SCAN+rVV10": {"before": {"whole_slab": [-7.97, -5.15]}, "after": {"whole_slab": [-8.63, -5.81]}}, "HSE06": {"before": {"whole_slab": [-8.77, -4.8]}, "after": {"whole_slab": [-9.43, -5.48]}}}, "rise_of_the_vacuum_level_over_the_held_atoms'_potential": {"r²SCAN+rVV10": 0.67, "RPBE": 0.64, "rev-vdW-DF2": 0.65, "HSE06": 0.68}}, "other_structures": {"others_that_r²SCAN+rVV10_relaxed_to_within_0.01_to_0.2_eV_a_cell": 7, "some_with_other_sites_or_bonds (which needn't be the next lowest)": [{"r²SCAN+rVV10_energy_above_this_one_eV_a_cell": 0.01, "added_atoms": "4 F bonded to 1 Ti. Broken bonds of the surface's own: 0."}]}, "structure": {"about": "Relaxed in r²SCAN+rVV10, in Cartesian Å, and without its 90 deepest atoms.", "cell": [[11.325, 0.0, 0.0], [0.0, 11.325, 0.0], [0.0, 0.0, 31.0]], "added": ["F 7.54 5.06 13.04", "F 3.73 6.24 12.97", "F 11.32 8.83 12.96", "F 0.03 6.23 12.95"], "others": ["H 3.72 7.90 13.22", "H 7.55 3.40 13.20", "O 3.77 8.85 13.02", "O 7.55 2.45 12.99", "O 3.77 0.20 12.08", "O 7.56 11.11 12.06", "O 11.27 3.53 12.05", "O 11.32 0.18 12.05", "O 3.82 3.54 12.04", "O 7.55 7.69 11.97", "Ti 3.76 9.80 11.55", "Ti 11.30 5.22 11.52", "Ti 7.55 1.49 11.52", "Ti 0.01 9.81 11.52", "Ti 7.55 6.00 11.50", "Ti 3.78 5.22 11.50", "Ti 7.55 9.44 11.31", "Ti 3.79 1.84 11.31", "Ti 11.30 1.85 11.30", "O 5.67 5.60 11.10", "O 9.41 5.57 11.09", "O 1.88 5.44 11.08", "O 1.87 9.56 11.07", "O 9.47 9.48 11.03", "O 5.64 9.50 11.03", "O 9.40 1.81 10.99", "O 5.69 1.81 10.99", "O 1.88 1.88 10.97"]}, "run_times": ["r²SCAN+rVV10 relaxation of the starting surface in our DFT code, with other functionals' single points (126 atoms): 705 s on 16 vCPUs (AMD EPYC).", "r²SCAN+rVV10 relaxations of a gas in our DFT code, with other functionals' single points, 6 runs (2 to 5 atoms): 29 to 1,851 s each on 8 vCPUs (AMD EPYC).", "r²SCAN+rVV10 relaxations with the treatment undone, in our DFT code (126 atoms): 1,067 s on 16 vCPUs (AMD EPYC).", "HSE06 single points in our DFT code, from r²SCAN+rVV10's states (126 atoms): 58 s on one H100.", "basin hopping on the learned potentials PET-MAD-XS and PET-MAD-S (1.6), 2 runs (122 atoms): 1,707 to 2,015 s each on 16 vCPUs (AMD EPYC).", "r²SCAN+rVV10 relaxations of a coverage's candidates in our DFT code, with other functionals' single points (122 atoms): 2,855 s on 16 vCPUs (AMD EPYC).", "relaxations with a learned potential, and not DFT (122 atoms): 2 s on one shared H100.", "r²SCAN+rVV10 relaxations of the surfaces that products leave behind, in our DFT code, with other functionals' single points (117 atoms): 1,267 s on 16 vCPUs (AMD EPYC).", "HSE06 single points in our DFT code, from r²SCAN+rVV10's states (122 atoms): 79 s on one H200."]}